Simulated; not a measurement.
{"formula": "TaRhPt2", "space_group": "P4/mmm", "property": "relaxed structure and formation energy", "method": {"name": "r²SCAN", "program": "dft", "known_error": "On alloys and other crystals with few anions or none in our tests, it missed measured formation enthalpies by 0.05 eV per atom and volumes by 1.5% on average. Its competing phases and elements may have used any of our builds. Put on one zero, their energies agreed within 0.13 meV per atom in nine of ten, but about one magnetic run in fifty ended in another state."}, "notes": ["A learned potential took the relaxation's first steps, and DFT finished it. No distortion of lower symmetry was looked for, except any that an order of spins or orbitals brings, so the crystal may be unstable against one.", "The values with spin–orbit coupling rest on a further run, with no atom moved. All the others leave it out.", "The hull is built from a list of measured and predicted phases of these elements, in the same method. Most of those were relaxed by a learned potential and then loosely by DFT, which in a few left the potential's cell as it was.", "In our tests the cohesive energies of 22 transition metals missed by 0.4 eV per atom on average, and a compound carries its elements' errors in proportion.", "The states at the Fermi level are averaged over about 0.1 eV.", "The formation energy is relative to bcc Ta, fcc Rh and fcc Pt."], "structure": {"cell": {"a": 3.894, "c": 4.008}, "sites": [["Ta", "1a", 0, 0, 0], ["Rh", "1c", 0.5, 0.5, 0], ["Pt", "2e", 0, 0.5, 0.5]], "relaxed_in": "r²SCAN", "before_relaxation": {"source": "a calculated one from the Alexandria database", "space_group": "P4/mmm", "cell": {"a": 3.926, "c": 4.038}, "sites": [["Ta", "1a", 0, 0, 0], ["Rh", "1c", 0.5, 0.5, 0], ["Pt", "2e", 0, 0.5, 0.5]]}}, "values": {"formation_energy_eV_per_atom": -0.722, "energy_above_hull_meV_per_atom": 28, "cohesive_energy_eV_per_atom": 6.91, "band_gap_eV": 0.0, "states_at_fermi_level_per_eV_per_atom": 0.19, "unenhanced_sommerfeld_coefficient_mJ_per_K2_per_mol_of_atoms": 0.44, "density_g_per_cm3": 18.41, "volume_Å3_per_atom": 15.2, "magnetic_order": "none", "formation_energy_with_spin_orbit_eV_per_atom": -0.718, "band_gap_with_spin_orbit_eV": 0.0, "states_at_fermi_level_with_spin_orbit_per_eV_per_atom": 0.22, "dimensions_of_bonding": 3, "is_polar": false, "nearest_neighbours_Å": {"Pt–Pt": 2.75, "Ta–Rh": 2.75}, "neighbours": {"Ta": "4 Rh at 2.75 Å and 8 Pt at 2.79 Å [cuboctahedron]", "Rh": "4 Ta at 2.75 Å and 8 Pt at 2.79 Å [cuboctahedron]", "Pt": "4 Pt at 2.75 Å, 4 Ta at 2.79 Å and 4 Rh at 2.79 Å [cuboctahedron]"}, "shortest_distances_of_other_pairs_Å": {"Ta–Ta": 3.89, "Rh–Rh": 3.89}, "lowest_mixture_of_other_formulas": [{"formula": "TaPt3", "space_group": "P2_1/m", "share_of_atoms": 0.5, "formation_energy_eV_per_atom": -0.769, "structure_is_from": "the Materials Project"}, {"formula": "TaRh2Pt", "space_group": "P4/mmm", "share_of_atoms": 0.5, "formation_energy_eV_per_atom": -0.722, "structure_is_from": "OQMD"}], "energy_above_that_mixture_meV_per_atom": 24}, "notes_on_the_results": {"notes": ["The crystal lies 28 meV per atom above another structure of this formula, one from our own calculations in space group Cmcm. That structure has a formation energy of −0.750 eV per atom and 15.2 Å³ per atom, and is listed with 8 atoms in its primitive cell. On its own mesh of k-points, that structure's gap is zero in r²SCAN.", "No lower state came from starting with parallel spins.", "Its electrons could fill whole bands, but these overlap the next by at least 1.87 eV."]}, "run_times": {"relaxation_and_ground_state": ["The learned potential PET-MAD, first guess at the structure, which DFT may not use (4 atoms): 13 s on 4 vCPUs (AMD EPYC).", "r²SCAN single point, 4 runs (4 atoms): from 4 s (500 k-points, light settings) to 9 s (500 k-points, spin-polarised, light settings) on 4 vCPUs (Intel Xeon), summing to 29 s.", "r²SCAN relaxation (4 atoms, 588 k-points, 4 steps): 11 s on 4 vCPUs (Intel Xeon).", "r²SCAN relaxation (4 atoms, 3,528 k-points, 4 steps): 6 s on 16 vCPUs (AMD EPYC).", "r²SCAN single point with band energies (4 atoms, 686 k-points, bands at 307 k-points): 22 s on 4 vCPUs (Intel Xeon).", "r²SCAN single point with density of states (4 atoms, 2,662 k-points): 23 s on 4 vCPUs (Intel Xeon).", "r²SCAN+SOC single point with density of states (4 atoms, 2,662 k-points): 12 s on 16 vCPUs (AMD EPYC).", "Together these used 11 vCPU-minutes."]}}